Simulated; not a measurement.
{"formula": "BaSnO3", "space_group": "Pm-3m", "property": "large polarons", "method": {"name": "r²SCAN, by Fröhlich's model and Feynman's solution of it, from the band masses, the Born charges and the vibrations at Γ", "program": "dft", "known_error": "In our tests on six simple semiconductors and halides, the electrons' coupling lay within 20% of the value that follows from measurements in five (listed by Devreese, arXiv:cond-mat/0004497) and was half of it in CuCl (whose measured phonon we took from memory), and holes, edges of d or f bands and compounds of Pb, Bi or Po weren't tested."}, "notes": ["Spin–orbit coupling is left out. Where an edge is made of the levels of Sn, other than s levels, it can change that carrier's mass severalfold, and the other values change with the mass.", "Masses are in electron masses, at the polar phonons' energy from each band edge, and α is the Fröhlich coupling. The model leaves out short-range forces, which can trap a carrier whatever its α.", "The remaining notes are on the crystal's structure and ground state.", "The gap of an oxide of Zn, Cd, In or tetravalent Sn in r²SCAN is often half the real one."], "structure": {"cell": {"a": 4.131}, "sites": [["Ba", "1a", 0, 0, 0], ["Sn", "1b", 0.5, 0.5, 0.5], ["O", "3c", 0, 0.5, 0.5]], "relaxed_in": "r²SCAN", "starting_structure": "a calculated one from the Open Quantum Materials Database"}, "values": {"electron_frohlich_coupling": 1.21, "electron_polaron_binding_meV": 72, "electron_polaron_mass_m_e": 0.24, "hole_frohlich_coupling": 3.55, "hole_polaron_binding_meV": 218, "hole_polaron_mass_m_e": 4.3, "mean_longitudinal_polar_phonon_meV": 58}, "ground_state": {"method": "r²SCAN", "program": "dft", "energy_above_hull_meV_per_atom": 0, "magnetic_order": "none"}, "notes_on_the_results": {"notes": ["ε∞ is 4.35 and ε₀ is 18.3, and 1/ε∞ − 1/ε₀, as a mean over directions, is 0.175. The longitudinal polar modes that screen most lie between 48 and 88 meV.", "Electrons, at Γ: the conductivity mass is 0.20, and α uses ⟨√m⟩² = 0.20. Summed over the polar modes, α is 1.21, and with a mean phonon of 58 meV the length √(ħ/2mω) is 18.3 Å. The polaron is bound by 71.7 meV, and its mass is 0.24.", "Holes, at R: the conductivity mass is 1.8, and α uses ⟨√m⟩² = 1.7, over 3 bands. Summed over the polar modes, α is 3.55, and with a mean phonon of 58 meV the length √(ħ/2mω) is 6.2 Å. The polaron is bound by 218 meV, and its mass is 4.3. The bands' mixing, which is left out, would make the polaron heavier. By direction and band, the masses run from about 0.72 to 15 or more, so one mass stands for them only roughly. At 0.76 Å⁻¹ from this edge the band is still within 0.05 eV of it, where even the heaviest fitted mass would put it 0.15 eV away. So the band is flatter along that way than the model takes it to be, or has another valley there, and these carriers' values are rough.", "The remaining notes are on the crystal's structure and ground state.", "The crystal's relaxation began in space group I4/mcm with 10 atoms in the primitive cell, and ended within 0.03 Å of the higher symmetry of space group Pm-3m."]}, "run_times": {"this_property": ["r²SCAN DFPT Γ-point phonons, permittivity and Born charges with their ground state (5 atoms, 256 k-points, further k-points of its own for the field's response): 36 s on 4 vCPUs (AMD EPYC).", "r²SCAN single point with band energies, 2 runs (5 atoms, 128 k-points, bands at 49 k-points): 5 to 6 s each on 4 vCPUs (AMD EPYC).", "Together these used 3.1 vCPU-minutes."]}}